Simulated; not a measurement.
{"formula": "Li3ScBr4Cl2", "space_group": "C2", "property": "Bader charges", "method": {"name": "r²SCAN, with Bader's analysis of the density", "program": "our DFT code", "known_error": "In our tests on over 100 crystals, our DFT code's and VASP's mean charges of an element differed by 0.01 e in the median, and by about 0.3 e at most, in perchlorates, where our DFT code's match a calculation with all the electrons."}, "notes": ["A Bader charge is not an oxidation state: in a salt it's usually smaller, and in an alloy it also counts how the atoms share the space.", "Our own script averages the atoms' charges, and gives any maximum of the density on a bond between two like atoms of a non-metal or metalloid to those atoms.", "The remaining notes are on the crystal's structure and ground state.", "The gap of a halide in r²SCAN is typically 25 to 35% too narrow, by our tests."], "values": {"mean_charges_e": {"Li": 0.92, "Sc": 1.96, "Br": -0.77, "Cl": -0.82}, "mean_basin_volumes_Å3": {"Li": 3.9, "Sc": 10.0, "Br": 37.7, "Cl": 32.3}}, "structure": {"cell": {"a": 6.632, "b": 11.445, "c": 6.69, "beta": 109.83}, "sites": [["Li", "2a", 0, 0, 0], ["Li", "2a", 0, 0.3268, 0], ["Li", "2b", 0, 0.5284, 0.5], ["Sc", "2a", 0, 0.6657, 0], ["Br", "4c", 0.2377, 0.5017, 0.252], ["Br", "4c", 0.2461, 0.829, 0.239], ["Cl", "4c", 0.243, 0.6573, 0.7831]], "relaxed_in": "r²SCAN", "starting_structure": "a calculated one, made by putting other elements into a structure from the Materials Project or the Crystallography Open Database and relaxing it with the learned potential PET-OMat"}, "ground_state": {"method": "r²SCAN", "program": "our DFT code", "energy_above_hull_meV_per_atom": 9, "magnetic_order": "none"}, "run_times": {"this_property": ["Our DFT code, r²SCAN single point with Bader charges (10 atoms, 180 k-points): 37 s on 4 vCPUs (Intel Xeon)."]}}